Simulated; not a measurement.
{"formula": "Dy3Si3O10F", "space_group": "P2_1/c", "property": "refractive index and optical absorption", "method": {"name": "r²SCAN by independent particles, moved to HSE06's gap, without excitons, local fields, phonons or spin–orbit coupling", "program": "our DFT code", "known_error": "We have no test with 4f electrons held in the core, and in our tests on 54 other crystals with direct gaps over 1.2 eV, it missed the refractive index measured below the gap by 3% on average."}, "notes": ["The 4f electrons of Dy are held in the core, so every transition from or to them is missing, and the real crystal can absorb light below these onsets.", "The onsets share the error of HSE06's gap. In our tests on 19 crystals other than halides to which it gave over 6 eV, HSE06 missed the measured gap, mostly an edge of absorption, by 0.65 eV on average, and was usually too narrow.", "The remaining notes are on the crystal's structure and ground state.", "Dy is calculated as trivalent, with its 4f electrons held in the core, so their moment and levels are left out. Its PAW file is pslibrary's, regenerated with an added f projector that was set by agreement with VASP.", "The gap in r²SCAN is usually too narrow, but the 4f levels that are left out, above all Pr's and Tb's, can really lie inside a wide gap, and make the real one narrower still."], "structure": {"cell": {"a": 7.321, "b": 11.137, "c": 11.919, "beta": 120.31}, "sites": [["Dy", "4e", 0.0951, 0.2287, 0.1886], ["Dy", "4e", 0.2435, 0.0319, 0.981], ["Dy", "4e", 0.305, 0.098, 0.5043], ["Si", "4e", 0.2145, 0.5377, 0.2084], ["Si", "4e", 0.2165, 0.5868, 0.7408], ["Si", "4e", 0.3782, 0.745, 0.1107], ["O", "4e", 0.0063, 0.6044, 0.1926], ["O", "4e", 0.0113, 0.1448, 0.8032], ["O", "4e", 0.1505, 0.0242, 0.1377], ["O", "4e", 0.1542, 0.0889, 0.6297], ["O", "4e", 0.2139, 0.6799, 0.4836], ["O", "4e", 0.3032, 0.6088, 0.1226], ["O", "4e", 0.3499, 0.5503, 0.8919], ["O", "4e", 0.3883, 0.6778, 0.732], ["O", "4e", 0.3966, 0.2271, 0.3809], ["O", "4e", 0.3968, 0.522, 0.3612], ["F", "4e", 0.2548, 0.2151, 0.0603]], "relaxed_in": "r²SCAN", "starting_structure": "a measured one from the Crystallography Open Database"}, "values": {"refractive_index_at_long_wavelengths": 1.72, "electronic_permittivity": 2.96, "refractive_index_at_589_nm": 1.74, "refractive_index_at_589_nm_by_polarisation": {"along b": 1.72, "at 5° from a": 1.74, "nearly perpendicular to the ab plane": 1.75}, "birefringence_at_long_wavelengths": 0.032, "birefringence_at_589_nm": 0.034, "abbe_number": 69, "onset_of_direct_absorption_at_1_per_μm_eV": 7.53, "onset_above_band_gap_eV": 0.54, "onset_of_direct_absorption_at_10_per_μm_eV": 8.02, "direct_absorption_at_589_nm_per_μm": 0, "efficiency_of_an_ideal_solar_cell_0.5_μm_thick_by_direct_absorption_percent": 0.0}, "ground_state": {"method": "r²SCAN", "program": "our DFT code", "energy_above_hull_meV_per_atom": 0, "magnetic_order_without_4f_moments": "none"}, "notes_on_the_results": {"notes": ["Every transition is moved up by 1.11 eV, which makes the least direct gap 7.01 eV, as in HSE06. That is also its band gap, to within 0.02 eV.", "The transition across r²SCAN's least direct gap, at Γ, is weak: its Kane energy 2|p|²/m is 0.22 eV, as a mean over polarisations. The first transition at that point whose mean Kane energy is 1 eV or more lies 0.83 eV higher.", "Direct absorption that is under 1 per μm, but can still matter in a thick piece, begins at the least direct gap of 7.01 eV.", "Some polarisation reaches 1 per μm at 7.51 eV, and at 7.73 eV all of them do, a spread of 0.22 eV. The first polarisation lies along b and the last at 9° from c, 90° apart.", "Up to 14 eV, the mean ε₂, smoothed by 0.1 eV, has a peak of 4.2 at 11.6 eV."]}, "run_times": {"this_property": ["Our DFT code, HSE06 single point with band energies (68 atoms, 8 k-points, bands at 5 k-points): 10 min on 32 vCPUs (AMD EPYC).", "Our DFT code, r²SCAN single point with independent-particle optics (68 atoms, 24 k-points, 483 bands, k·p interpolation between the k-points): 2.1 min on 16 vCPUs (AMD EPYC).", "Our DFT code, r²SCAN single point with independent-particle optics (68 atoms, 24 k-points, 1 k-point for the optics, 190 empty bands): 55 s on 16 vCPUs (AMD EPYC).", "Together these used 6.2 vCPU-hours."]}}